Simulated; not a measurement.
{"formula": "Sr2MgBi2", "space_group": "Cmc2_1", "property": "Seebeck coefficient against doping and temperature", "of": {"carriers": "holes"}, "method": {"name": "Boltzmann equation at a constant relaxation time, on HSE06's bands with spin–orbit coupling, as our own script fitted them to its levels and r²SCAN's", "program": "The DFT code and BoltzTraP2 26.3.1", "known_error": "In our tests on 16 doped crystals with gaps under 1 eV in r²SCAN, it missed 66 measured coefficients by 20 μV/K in the median, and nine in ten by under 70. Our checks add no k-points between the lines that a note describes, so a value can occasionally be off by several times what they show, above all where many bands cross near an edge, as in a supercell."}, "notes": ["Each mass is that of one parabolic band with as many holes and the same conductivity or Seebeck coefficient. Those are of the holes alone, and count the undoped crystal's own among them.", "The values without an axis are for grains of all orientations side by side.", "While one sign of carrier conducts, the coefficient depends on how the relaxation time changes with energy, and not on its length. The second set of values has scattering in proportion to the density of states, which in doped crystals missed measurements by more, nearly always falling short, and sometimes had the wrong sign.", "The highest power factor is sought among the dopings of 10¹⁷ to 10²¹ per cm³ that give the coefficient the carriers' own sign, and leave the Fermi level within 0.5 eV of the gap.", "Doping only moves the Fermi level in the static crystal's bands, which is crude at 10²¹ per cm³. Phonon drag and polarons are left out, and whether the crystal can be so doped or so heated isn't calculated.", "The remaining notes are on the crystal's structure and ground state.", "The ground state's two gaps alone don't show whether spin–orbit coupling has inverted the bands.", "Without spin–orbit coupling, the gap in r²SCAN+rVV10 of a compound of Pb, Bi or Po can be far wider than the real one, as it is in PbTe and Bi₂Te₃.", "With spin–orbit coupling a gap in r²SCAN+rVV10 is usually too narrow, unless the bands are inverted, so it needn't be nearer the real one than the gap without."], "caution": "Some of these results are doubtful; see the notes after them.", "structure": {"cell": {"a": 4.862, "b": 18.159, "c": 7.985}, "sites": [["Sr", "4a", 0, 0.0268, 0], ["Sr", "4a", 0, 0.2021, 0.3256], ["Mg", "4a", 0, 0.4047, 0.158], ["Bi", "4a", 0, 0.1725, 0.7499], ["Bi", "4a", 0, 0.4345, 0.7861]], "relaxed_in": "r²SCAN+rVV10", "starting_structure": "a calculated one from the Open Quantum Materials Database"}, "values": {"net_doping_per_cm3": [1e+18, 1e+19, 1e+20, 1e+21], "seebeck_coefficient_microvolt_per_K": {"300 K": [371, 196, 78, null], "600 K": [465, 302, 137, 35], "900 K": [20, 336, 182, 53]}, "seebeck_coefficient_with_scattering_by_density_of_states_microvolt_per_K": {"300 K": [296, null, 43, null], "600 K": [211, 216, 78, 5], "900 K": [-235, 154, 112, 9]}, "seebeck_coefficient_by_axis_microvolt_per_K": {"a": {"300 K": [404, 225, 83, null], "600 K": [478, 323, 146, 37], "900 K": [-86, 339, 192, 57]}, "b": {"300 K": [null, null, 77, null], "600 K": [470, 302, 133, 35], "900 K": [125, 340, 176, 51]}, "c": {"300 K": [349, 174, 72, null], "600 K": [451, 285, 132, 33], "900 K": [74, 331, 178, 49]}}, "conductivity_over_relaxation_time_1e18_per_ohm_m_s": {"300 K": [0.075, 0.69, 6.0, null], "600 K": [0.065, 0.62, 5.6, 35], "900 K": [0.19, 0.58, 5.2, 33]}, "conductivity_over_relaxation_time_by_axis_1e18_per_ohm_m_s": {"a": {"300 K": [0.057, 0.58, 6.4, null], "600 K": [0.063, 0.61, 6.1, 42], "900 K": [0.24, 0.62, 5.8, 41]}, "b": {"300 K": [null, null, 5.5, null], "600 K": [0.059, 0.56, 5.1, 28], "900 K": [0.14, 0.51, 4.6, 27]}, "c": {"300 K": [0.1, 0.88, 6.1, null], "600 K": [0.075, 0.7, 5.7, 35], "900 K": [0.18, 0.61, 5.3, 33]}}, "undoped_seebeck_coefficient_microvolt_per_K": {"300 K": -548, "600 K": -250, "900 K": -155}, "undoped_seebeck_coefficient_with_scattering_by_density_of_states_microvolt_per_K": {"300 K": -792, "600 K": -390, "900 K": -254}, "undoped_seebeck_coefficient_by_axis_microvolt_per_K": {"a": {"300 K": -607, "600 K": -340, "900 K": -251}, "b": {"300 K": null, "600 K": -187, "900 K": -44}, "c": {"300 K": -493, "600 K": -197, "900 K": -98}}, "undoped_conductivity_over_relaxation_time_1e18_per_ohm_m_s": {"300 K": 8.2e-05, "600 K": 0.022, "900 K": 0.2}, "undoped_conductivity_over_relaxation_time_by_axis_1e18_per_ohm_m_s": {"a": {"300 K": 7e-05, "600 K": 0.026, "900 K": 0.28}, "b": {"300 K": null, "600 K": 0.018, "900 K": 0.14}, "c": {"300 K": 9.8e-05, "600 K": 0.023, "900 K": 0.19}}, "undoped_carriers_of_each_sign_per_cm3": {"300 K": 190000000000000.0, "600 K": 9e+16, "900 K": 1.1e+18}, "fermi_level_below_the_valence_band_top_eV": {"300 K": [-0.05, 0.03, 0.15, null], "600 K": [-0.16, -0.03, 0.13, 0.49], "900 K": [-0.26, -0.12, 0.1, 0.48]}, "conductivity_mass_in_electron_masses": {"300 K": [0.37, 0.41, 0.47, null], "600 K": [0.44, 0.45, 0.5, 0.8], "900 K": [0.5, 0.5, 0.54, 0.84]}, "seebeck_mass_in_electron_masses": {"300 K": [0.39, 0.43, 0.58, null], "600 K": [0.51, 0.52, 0.58, 0.59], "900 K": [0.56, 0.56, 0.59, 0.59]}, "highest_power_factor_over_relaxation_time_1e10_W_per_m_K2_s": {"300 K": 3.8, "600 K": 11, "900 K": 18}, "doping_at_that_power_factor_per_cm3": {"300 K": 6e+19, "600 K": 1e+20, "900 K": 2e+20}, "seebeck_coefficient_at_that_power_factor_microvolt_per_K": {"300 K": 101, "600 K": 133, "900 K": 146}, "gap_of_these_bands_eV": 0.47}, "ground_state": {"method": "r²SCAN+rVV10", "program": "dft", "energy_above_hull_meV_per_atom": 0, "magnetic_order": "none"}, "notes_on_the_results": {"notes": ["The bands are r²SCAN's, corrected by a fit to HSE06's own levels at 42 k-points. Near the edges the fit misses a point that is left out of it by about 4 meV, on average.", "The bands have a gap of 0.47 eV, against a gap of 0.54 eV in r²SCAN with spin–orbit coupling.", "Within 0.3 eV of their top, the valence bands have maxima at Γ (one valley) and at Γ (one valley, 0.06 eV lower).", "The sums count the calculated bands' states within 1.2 eV of the band edges, with BoltzTraP2's limit on the Fermi function's argument (fd._FD_XMAX) set to 60. For the second set, our script finds the mean squared velocity at each energy in bins of 0.005 meV, on up to eight randomly shifted k-meshes.", "BoltzTraP2 interpolated the bands from 385 k-points that symmetry leaves distinct, and misses further points near the edges by about 1 meV. The crystal's lattice planes lie up to 9.1 Å apart, so each k-point near a band edge was put on a line of 16 across the zone, at right angles to those planes. As a check, the sums were repeated with lines of half as many, and with a Fourier series that is smoother from one line to the next, each time with other random shifts. That changes the given tables of Seebeck coefficients and conductivities by 5% or less, with a coefficient's size taken as at least 86 μV/K and at most 500. Any that it changes by over 5%, or doesn't give, is null, as is an axis's coefficient wherever its conductivity is. So is any mass or power factor that rests on one, or itself changes by over 10%, or whose best doping isn't settled.", "The undoped crystal's own electrons and holes change the coefficient by 10 μV/K or more up to 10¹⁸ per cm³ at 600 K and up to 10¹⁹ at 900 K, and the second set's often at heavier doping and lower temperature too. Those values hang on the gap, and on giving electrons and holes the same relaxation time.", "The undoped values hang on the gap, and the coefficient above all on the assumption that electrons and holes have the same relaxation time. At 300 and 600 K they hold only for a perfect crystal, since a real one's defects can outnumber so few carriers.", "A Seebeck coefficient is also null where the Fermi level would lie over 0.5 eV beyond the gap, which wasn't calculated."]}, "run_times": {"this_property": ["r²SCAN single point, 2 runs (10 atoms): 15 s (36 k-points) and 31 s (144 k-points) on 4 vCPUs (AMD EPYC).", "r²SCAN single point with band energies, 2 runs (10 atoms, 36 k-points): 18 s (bands at 8 k-points) and 35 s (bands at 48 k-points) on 4 vCPUs (AMD EPYC).", "r²SCAN+SOC single point with band energies, 6 runs (10 atoms, 36 k-points): from 18 s (bands at 12 k-points) to 49 s (bands at 79 k-points) on 16 vCPUs (AMD EPYC), summing to 3.2 min.", "Gaussian-process model of a hybrid's correction to the bands, 3 runs: 1 to 2 s each on 4 vCPUs (Intel Xeon), summing to 4 s.", "HSE06+SOC single point with band energies, 4 runs (10 atoms, 36 k-points, light settings): from 2.0 min (bands at 6 k-points) to 2.4 min (bands at 9 k-points) on 32 vCPUs (AMD EPYC), summing to 8.7 min.", "r²SCAN+SOC single point with band energies, 3 runs (10 atoms, 36 k-points, bands at 92 k-points): 72 to 85 s each on 16 vCPUs (Intel Xeon), summing to 4.0 min.", "BoltzTraP2, band interpolation and Boltzmann transport, 3 runs (10 atoms, 14 bands): from 22 s to 40 s (both of those: 385 irreducible k-points) on 4 vCPUs (AMD EPYC), summing to 94 s.", "BoltzTraP2, band interpolation and search for valleys (10 atoms, 14 bands, 115 irreducible k-points): 12 s on 4 vCPUs (AMD EPYC).", "Together these used 6.8 vCPU-hours."]}}